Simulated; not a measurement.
{"material": "amorphous Si₆₃La₃₇ oxynitride with 22% N", "family": "silicate glasses and oxynitrides", "design": {"base": "Si", "second": "La", "second_percent": 37, "third": null, "third_percent": 0, "fourth": null, "fourth_percent": 0, "nitrogen": 22}, "nominal_atomic_percent": {"La": 14.04, "N": 13.65, "O": 48.4, "Si": 23.91}, "method": "One cell of this glass, which learned potentials quenched from the melt and DFT then relaxed. One cell's values scatter about the glass's. Springs kept the hot anions from pairing. So fast a quench leaves more disorder than a real glass has, and the composition may really crystallise or unmix. VASP then calculated the cells in r²SCAN+rVV10 at one k-point, without spin. A cell counts as relaxed if no force is over 0.15 eV/Å. A learned potential proposes how the ions follow a strain or a field, and directions in which it slides are pinned. That can leave one cell's modulus a fifth too high. The moduli are Voigt's averages, an upper bound. Neighbours are counted within 1.32 times the cation's usual distance to its three nearest anions, and their means are over the cations. The mean bond length averages each kind of bond's median. The formation energy is from the elements' crystals and molecules, whose runs had their own cutoff and k-meshes, with no correction. The electrons' responses are plain r²SCAN's. The spectrum is of independent electrons on a finer mesh, with the empty bands raised by HSE06's shift. Tauc's line is fitted where α is 30,000 to 200,000 per cm, and no gap is given where it ends well below the cells' lowest transitions. The index is at 633 nm, from ε∞ in a finite field, with that spectrum's dispersion.", "check_against_measurements": {"summary": "Against measurements on dense films and bulk glasses of oxides and oxynitrides, this method's mean error, and its root-mean-square error in a change, were: density 1% low and 5% (45 cases); Young's modulus 18% low and 21% (29 cases); index 1% high and 3% (34 cases); dielectric constant κ 3% low and 37% (76 cases); Tauc gap 13% low and 23% (31 cases, and 1 with no value). Over amorphous materials of all sorts, they were 1% high and 2% for 50 bond lengths, and 1% high and 13% for 53 coordination numbers. No formation energy or thermal conductivity was compared.", "properties": {"density": {"bar": "met", "least_change_taken_as_resolved": "12%"}, "Young's modulus": {"bar": "missed, with an error in a change of 21% (23% among films), against a bar of 11% and 64% for predicting no change", "least_change_taken_as_resolved": "26%"}, "refractive index": {"bar": "missed, with an error in a change of 4.1% among films, against a bar of 3.5% and 19% for predicting no change", "least_change_taken_as_resolved": "7%"}, "dielectric constant κ": {"bar": "missed, with an error in a change of 37% (45% among films), against a bar of 15% and 90% for predicting no change", "least_change_taken_as_resolved": "45%"}, "Tauc gap": {"bar": "missed, with an error in a change of 23%, against a bar of 9% and 39% for predicting no change", "least_change_taken_as_resolved": "26%"}, "mean bond length": {"bar": "missed, with an error in a change of 2.7% among films, against a bar of 2% and 22% for predicting no change", "least_change_taken_as_resolved": "4%"}, "mean coordination number": {"bar": "missed, with an error in a change of 13% (15% among films), against a bar of 10% and 69% for predicting no change", "least_change_taken_as_resolved": "17%"}}}, "atoms_in_the_cell": {"La": 14, "N": 14, "O": 48, "Si": 24}, "density_g_per_cm3": 4.283, "youngs_modulus_gpa": 98.712, "mean_coordination": 5.053, "mean_bond_length_angstrom": 2.097, "formation_energy_ev_per_atom": -2.876, "static_dielectric_constant": 13.243, "refractive_index": 1.859, "tauc_gap_ev": 4.78, "bulk_modulus_gpa": 76.899, "shear_modulus_gpa": 38.378, "electronic_dielectric_constant": 3.378, "hse06_gap_between_levels_at_gamma_ev": 4.738, "failures": [], "structure_from_the_learned_potential": {"cubic_cell_side_angstrom": 11.181, "positions_angstrom": {"La": [[9.304, 0.991, 9.527], [10.865, 6.888, 4.294], [8.151, 6.225, 1.303], [6.577, 6.965, 5.573], [1.988, 8.924, 6.602], [10.656, 9.082, 0.813], [2.649, 2.736, 9.275], [5.107, 8.969, 1.997], [1.459, 0.97, 1.093], [4.789, 3.349, 5.799], [0.14, 4.339, 7.427], [8.601, 0.957, 5.616], [2.209, 5.765, 0.964], [6.286, 7.722, 9.338]], "N": [[6.955, 0.852, 10.544], [6.992, 4.468, 2.495], [1.559, 10.846, 7.923], [1.251, 9.213, 4.242], [1.146, 7.491, 10.483], [7.254, 4.356, 5.274], [2.081, 5.447, 3.39], [2.62, 3.028, 4.675], [9.336, 3.622, 9.59], [0.496, 4.888, 10.493], [0.841, 0.639, 5.369], [6.578, 2.038, 3.994], [4.86, 5.509, 4.141], [3.39, 4.369, 7.544]], "O": [[6.56, 9.279, 0.132], [8.889, 10.57, 0.194], [5.973, 0.072, 6.179], [9.04, 2.993, 3.569], [2.599, 7.021, 8.225], [3.65, 0.91, 5.669], [2.707, 9.595, 1.783], [7.358, 5.614, 10.284], [4.789, 2.681, 10.682], [3.367, 7.679, 3.357], [4.078, 9.418, 5.658], [3.847, 7.075, 10.619], [0.235, 2.204, 10.512], [2.635, 3.066, 0.695], [6.605, 8.641, 3.803], [4.724, 1.784, 1.965], [7.707, 0.592, 7.818], [8.68, 7.659, 4.788], [9.894, 3.452, 1.047], [11.122, 10.973, 2.588], [5.941, 9.737, 8.382], [5.017, 11.023, 3.709], [9.476, 5.763, 6.353], [8.916, 8.385, 2.365], [0.62, 10.544, 10.538], [2.775, 0.634, 10.257], [2.895, 9.285, 9.476], [9.841, 7.015, 11.075], [1.066, 2.247, 7.55], [5.099, 6.632, 7.452], [6.7, 11.161, 1.896], [3.004, 6.555, 5.796], [2.222, 0.56, 3.415], [0.419, 4.664, 5.204], [9.953, 5.365, 2.764], [5.779, 6.714, 1.797], [8.684, 10.306, 4.337], [5.216, 1.24, 8.482], [10.433, 6.425, 8.61], [8.197, 7.73, 7.686], [0.47, 3.264, 2.971], [7.658, 4.954, 7.812], [0.954, 7.612, 2.172], [4.472, 4.488, 1.557], [6.736, 3.198, 9.225], [9.381, 3.176, 6.622], [10.875, 7.902, 6.58], [10.208, 0.506, 7.371]], "Si": [[7.279, 10.753, 0.361], [4.221, 2.981, 1.009], [0.59, 0.742, 7.095], [8.408, 4.442, 6.463], [2.323, 1.419, 4.821], [5.87, 1.017, 2.892], [5.539, 5.29, 2.571], [6.201, 0.019, 7.831], [7.44, 3.5, 3.781], [5.978, 1.923, 9.814], [7.845, 4.379, 9.347], [0.849, 10.819, 3.915], [1.925, 10.619, 9.538], [2.629, 7.706, 9.767], [4.672, 10.829, 5.303], [2.052, 8.602, 2.867], [9.646, 7.155, 7.33], [10.127, 3.771, 2.622], [3.588, 6.005, 7.327], [3.329, 6.22, 4.191], [11.052, 6.458, 10.146], [1.447, 4.063, 4.091], [10.579, 3.605, 10.719], [8.235, 8.875, 3.775]]}}, "structure_relaxed_by_dft": {"cubic_cell_side_angstrom": 11.158, "positions_angstrom": {"La": [[9.296, 0.979, 9.478], [10.888, 6.807, 4.277], [8.147, 6.248, 1.309], [6.586, 6.947, 5.586], [2.002, 9.003, 6.645], [10.624, 9.122, 0.848], [2.721, 2.4, 9.027], [5.087, 8.976, 1.994], [1.223, 1.196, 1.1], [4.837, 3.347, 5.817], [0.27, 4.433, 7.46], [8.598, 0.943, 5.598], [2.174, 5.723, 0.946], [6.21, 7.703, 9.347]], "N": [[6.934, 0.891, 10.487], [7.026, 4.482, 2.541], [1.699, 11.089, 7.985], [1.297, 9.165, 4.238], [1.098, 7.497, 10.491], [7.287, 4.283, 5.33], [2.092, 5.407, 3.378], [2.692, 3.013, 4.7], [9.147, 3.563, 9.798], [0.31, 4.974, 10.636], [0.919, 0.579, 5.349], [6.571, 2.022, 4.003], [4.87, 5.469, 4.164], [3.285, 4.35, 7.554]], "O": [[6.524, 9.298, 0.101], [8.866, 10.604, 0.182], [6.001, 0.041, 6.141], [9.053, 2.936, 3.579], [2.537, 7.015, 8.193], [3.687, 0.885, 5.649], [2.708, 9.5, 1.744], [7.241, 5.629, 10.303], [4.73, 2.659, 10.643], [3.384, 7.623, 3.329], [4.077, 9.375, 5.654], [3.831, 7.109, 10.56], [0.325, 2.307, 10.169], [2.588, 3.111, 0.707], [6.574, 8.654, 3.869], [4.712, 1.817, 1.963], [7.681, 0.613, 7.792], [8.679, 7.535, 4.656], [10.207, 2.991, 1.097], [11.094, 10.942, 2.598], [5.884, 9.719, 8.36], [5.002, 10.99, 3.675], [9.503, 5.756, 6.334], [8.806, 8.43, 2.292], [0.463, 10.589, 10.452], [2.731, 0.552, 10.472], [2.757, 9.268, 9.376], [9.691, 7.185, 10.99], [1.035, 2.346, 7.331], [5.06, 6.575, 7.438], [6.684, 0.006, 1.876], [2.966, 6.558, 5.782], [2.237, 0.577, 3.346], [0.466, 4.671, 5.228], [10.022, 5.224, 2.588], [5.796, 6.719, 1.835], [8.714, 10.232, 4.384], [5.164, 1.235, 8.434], [10.378, 6.454, 8.608], [8.166, 7.755, 7.582], [0.524, 3.142, 3.101], [7.735, 4.998, 7.851], [0.92, 7.558, 2.194], [4.492, 4.492, 1.539], [6.594, 3.252, 9.105], [9.438, 3.166, 6.726], [10.876, 7.912, 6.554], [10.228, 0.446, 7.322]], "Si": [[7.25, 10.771, 0.337], [4.18, 2.989, 0.99], [0.612, 0.799, 7.042], [8.458, 4.419, 6.508], [2.372, 1.401, 4.778], [5.847, 1.031, 2.876], [5.551, 5.276, 2.584], [6.182, 0.012, 7.801], [7.454, 3.476, 3.802], [5.938, 1.949, 9.771], [7.745, 4.384, 9.378], [0.9, 10.767, 3.887], [1.863, 10.635, 9.596], [2.562, 7.694, 9.744], [4.694, 10.776, 5.27], [2.058, 8.538, 2.852], [9.631, 7.164, 7.294], [10.186, 3.621, 2.615], [3.531, 5.984, 7.314], [3.337, 6.187, 4.19], [10.932, 6.521, 10.171], [1.502, 4.033, 4.133], [10.548, 3.571, 10.694], [8.209, 8.842, 3.761]]}}, "run_times": ["melt and quench on the learned potential PET-MAD-S 1.6 (with VASP's single points, to correct its pressure), 6 runs (100 to 103 atoms): 7,328 to 10,433 s each on 4 vCPUs (AMD EPYC).", "r²SCAN+rVV10 relaxation in VASP, 6 runs (100 to 103 atoms): 514 to 1,530 s each on 16 vCPUs (AMD EPYC, Intel Xeon).", "r²SCAN response to a field in VASP, 4 runs (100 to 103 atoms): 1,833 to 2,642 s each on 16 vCPUs (AMD EPYC).", "r²SCAN+rVV10 force constants in VASP, 4 runs (100 to 103 atoms): 785 to 924 s each on 16 vCPUs (AMD EPYC).", "r²SCAN+rVV10 elastic constants in VASP, 6 runs (100 to 103 atoms): 992 to 2,170 s each on 16 vCPUs (AMD EPYC, Intel Xeon).", "HSE06 levels in VASP, 4 runs (100 to 103 atoms): 212 to 469 s each on 16 vCPUs (AMD EPYC, Intel Xeon).", "r²SCAN optical spectrum in VASP, 4 runs (100 to 103 atoms): 584 to 1,593 s each on 16 vCPUs (AMD EPYC, Intel Xeon)."]}